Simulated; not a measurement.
{"formula": "Mg3Ga11", "space_group": "Immm", "property": "orbital make-up of the electronic states", "method": {"name": "r²SCAN, with Löwdin's projections of the states", "program": "our DFT code", "known_error": "In our tests on 61 crystals, our DFT code and VASP agreed within 0.05 eV on a centre and 1 point on a share nine times in ten, but another choice of orbitals often changes a share by 10 to 60% of itself, and typically moves a centre by 0.1 eV, or by 0.3 for an early metal's d and 0.7 for a metal's p."}, "notes": ["Our DFT code projects the states on free atoms' orbitals, made orthogonal by Löwdin's method, and our own script averages over energy, so counts and shares are approximate.", "A shell's centre is the mean energy of the middle 80% of its filled states, over all its element's atoms, and its marks are the means around their 10% and 90% points. Its count includes its share of the bonds, so a formally empty shell has one too.", "Energies are from the Fermi level, and states are counted down to −17 eV. A shell may have gaps between its marks, so its centre is a mean and needn't be a level. Weight in a distant band can pull a mark far out, and the centre too.", "Densities of states are of both spins, and are converged to about 5%, except beside narrow peaks and in dips. Those at the Fermi level are averaged over about 0.1 eV, so beside a steep edge they take in its tail.", "The rest of the states lies in shells that aren't named, such as most elements' outer s, or in no orbital, as between the atoms. Most metals' empty p shells aren't projected on, so their neighbours' counts and shares take in part of that weight."], "caution": "The crystal's structure or ground state is in some doubt; see the notes after the results.", "values": {"filled_shells": {"Ga 4s": {"electrons_per_atom": 1.2, "centre_eV": -6.11, "lower_mark_eV": -10.4, "upper_mark_eV": -1.3}, "Ga 4p": {"electrons_per_atom": 2.2, "centre_eV": -4.03, "lower_mark_eV": -8.9, "upper_mark_eV": -0.8}}, "states_at_the_fermi_level_per_eV_per_atom": 0.33, "mean_states_per_eV_per_atom_in_ranges_from_the_fermi_level": {"−1.5 to 0 eV": 0.32, "−0.3 to 0 eV": 0.32, "0 to 0.3 eV": 0.31, "0 to 1.5 eV": 0.36}, "shares_at_the_fermi_level_percent": {"Ga 4p": 61, "Ga 4s": 24, "the rest": 15}, "states_at_the_fermi_level_per_eV_per_atom_of_its_element": {"Ga 4s": 0.1, "Ga 4p": 0.26}}, "structure": {"cell": {"a": 4.031, "b": 10.782, "c": 11.869}, "sites": [["Mg", "2a", 0, 0, 0], ["Mg", "4i", 0, 0, 0.3062], ["Ga", "2d", 0.5, 0, 0.5], ["Ga", "4h", 0, 0.1886, 0.5], ["Ga", "8l", 0, 0.2812, 0.15], ["Ga", "8l", 0, 0.3816, 0.3497]], "relaxed_in": "r²SCAN", "starting_structure": "a calculated one from the Alexandria database"}, "ground_state": {"method": "r²SCAN", "program": "our DFT code", "energy_above_hull_meV_per_atom": 87, "magnetic_order": "none"}, "notes_on_the_results": {"notes": ["Within 1.5 eV of the Fermi level the density of states, per eV and atom and averaged over about 0.1 eV, is highest (0.40) at +1.20 eV. Within 1.5 eV of the Fermi level it is lowest (0.29) at −0.85 eV.", "The remaining notes are on the crystal's structure and ground state.", "The crystal's relaxation moved far from the starting structure."]}, "run_times": {"this_property": ["Our DFT code, r²SCAN single point with density of states (14 atoms, 10×10×10 k-mesh, 17×17×17 k-mesh for the density of states): 1.7 min on 16 vCPUs (AMD EPYC)."]}}